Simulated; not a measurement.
{"property": "energy of a planar fault", "host": "InN", "host_structure": "wurtzite", "fault": "I2 stacking fault on (0 0 0 1)", "condition": "+3% of normal strain", "series": ["The I2 stacking fault on (0 0 0 1) in wurtzite InN, by normal strain"], "definition": "The energy is the excess over the perfect crystal, for each unit of the fault's area. The strain lies along the normal, with the plane's lattice held. Every functional's energy is at r²SCAN's constant normal stress, and counts the work done against that, which is most of the strain's effect, so their agreement on it says little.", "method": "r²SCAN, with plane waves and PAW, in a periodic cell of 32 atoms with no vacuum, and one fault in its 47 Å. The stacking defines the structure, so none was searched for. The atoms and the cell relaxed along the normal, keeping the threefold symmetry. The plane waves faded out smoothly about a cutoff of 510 eV, with Gaussian smearing of 0.01 eV, and energies are taken to zero width. It was relaxed on 8×8×1 (generalised) k-points, and its energy is on 13×13×1 (generalised). The DFT code's search for lower electronic states ran on each final structure, and included magnetic ones. HSE06, PBEsol and LDA repeated it as single points on r²SCAN's structures, at 480, 480 and 480 eV. The structures were scaled by 0.998 for PBEsol and 0.988 for LDA, which brings the pure host to that functional's own volume. HSE06 took the coarser mesh, and its energies add r²SCAN's change from that to the finer one. TASK gave band edges alone. There is no spin–orbit coupling, and no vibration or temperature. Neighbours are listed out to 2.64 Å, or to 1.22 times the nearest one's distance if that is more.", "known_errors": "Against measured intrinsic, I2 and single Shockley faults in 20 semiconductors, the median error was 10% (6 mJ/m²) in r²SCAN, 11% in HSE06, 18% in PBEsol and 29% in LDA. r²SCAN missed by a factor of 1.7 to 4.6 in ZnO, where it was low, and in GaN, InN, BeO, ZnS and ZnSe, where it was high. Other stackings' energies weren't checked. Cells half as long again moved 14 faults' energies by 1.2 mJ/m² (0.5%) on average, and at most by 9 (2.5%). The effect of strain or of carriers hasn't been checked against measurements.", "fault_energy_mJ_per_m2": {"r2SCAN": 61.3, "HSE06": 75.1, "PBEsol": 48.3, "LDA": 49.7}, "agreement": "The methods agree on the sign. They span 26.8, or 46% of their mean size.", "band_edges": {"about": "These are one-electron levels of the repeated cell, with no exciton. Each shift is from the perfect crystal's edge, aligned by the atoms' potentials midway between faults, and a narrowing over the gap means that the bands overlap. r²SCAN looked for the edges at the crystal's valleys and along lines of the plane's zone, and the other functionals took its best k-points, which are in the cell's first two reciprocal vectors. A share is a level's within 7 Å of a fault's middle, where 31% of the atoms lie. A level that the fault binds weakly or repels depends on the faults' spacing, and on the field that their steps of potential leave between them. A shift away from the gap comes from the repetition, and a lone fault has none. Against 12 measured falls of an exciton's energy at stacking faults, HSE06's narrowing had a median error of 23% (0.03 eV). It was within 15% for six of seven faults in 4H-SiC and 78% too large for the (4,1) fault, and 31 to 52% too small in GaN, ZnO and GaAs. Other boundaries' levels weren't checked. Cells half as long again moved five narrowings by 0.02 eV (14%) on average, and more than doubled 3C-SiC's, which is polar.", "HSE06": {"perfect_gap_eV": 0.48, "narrowing_eV": 0.05, "last_filled_level": {"shift_eV": 0.026, "share_near_a_fault": 0.42, "k_in_the_plane": [0.0, 0.0]}, "first_empty_level": {"shift_eV": -0.024, "share_near_a_fault": 0.34, "k_in_the_plane": [0.0, 0.0]}}, "TASK": {"perfect_gap_eV": 0.407, "narrowing_eV": 0.056, "last_filled_level": {"shift_eV": 0.029, "share_near_a_fault": 0.41, "k_in_the_plane": [0.0, 0.0]}, "first_empty_level": {"shift_eV": -0.027, "share_near_a_fault": 0.35, "k_in_the_plane": [0.0, 0.0]}}, "agreement_on_the_narrowing": "The methods agree on the sign. They span 0.006, or 11% of their mean size."}, "rise_in_an_electron's_potential_energy_across_the_fault_towards_the_cation_face_eV": {"r2SCAN": -0.137, "HSE06": -0.161, "PBEsol": -0.12, "LDA": -0.121}, "at_the_fault_r2SCAN": {"energy_for_each_cell_of_the_plane_meV": 41.7, "area_of_that_cell_ang2": 10.9, "on_the_coarser_mesh_mJ_per_m2": 61.4, "expansion_along_the_normal_ang": 0.029, "layers_by_cubic_or_hexagonal_stacking": "hhhhhhhcchhhhhhh", "nearest_inequivalent_atoms": [{"element": "N", "height_ang": -3.33, "stacking": "hexagonal", "neighbours_ang": "3 In at 2.181, 1 In at 2.201", "bader_charge_e": -1.53}, {"element": "In", "height_ang": -2.58, "stacking": "cubic", "neighbours_ang": "3 N at 2.181, 1 N at 2.207", "bader_charge_e": 1.53}, {"element": "N", "height_ang": -0.38, "stacking": "cubic", "neighbours_ang": "3 In at 2.182, 1 In at 2.207", "bader_charge_e": -1.52}, {"element": "In", "height_ang": 0.38, "stacking": "cubic", "neighbours_ang": "3 N at 2.182, 1 N at 2.207", "bader_charge_e": 1.52}, {"element": "N", "height_ang": 2.58, "stacking": "cubic", "neighbours_ang": "3 In at 2.181, 1 In at 2.207", "bader_charge_e": -1.53}, {"element": "In", "height_ang": 3.33, "stacking": "hexagonal", "neighbours_ang": "3 N at 2.181, 1 N at 2.202", "bader_charge_e": 1.53}]}, "perfect_crystal_r2SCAN": {"space_group": "P6_3mc (186)", "unstrained_cell_to_which_the_indices_refer": {"a_ang": 3.548, "b_ang": 3.548, "c_ang": 5.722, "alpha": 90.0, "beta": 90.0, "gamma": 120.0}, "bulk_modulus_at_fixed_shape_and_sites_GPa": 140, "unstrained_gap_eV": 0.08, "stress_xx_yy_zz_GPa_tension_positive": [2.4, 2.4, 6.7], "atoms": [{"element": "N", "neighbours_ang": "3 In at 2.179, 1 In at 2.202", "bader_charge_e": -1.54}, {"element": "In", "neighbours_ang": "3 N at 2.179, 1 N at 2.202", "bader_charge_e": 1.54}]}, "structure_r2SCAN": {"space_group": "R3m (160)", "cell_ang": [[3.548, 0.0, 0.0], [1.774, 3.072, 0.0], [-1.774, -1.024, 47.178]], "atoms_ang": ["In 0.000 0.000 -0.014", "N 0.000 0.000 2.188", "In 1.774 1.024 2.933", "N 1.774 1.024 5.135", "In 0.000 0.000 5.880", "N 0.000 0.000 8.082", "In 1.774 1.024 8.827", "N 1.774 1.024 11.029", "In 0.000 0.000 11.774", "N 0.000 0.000 13.976", "In 1.774 1.024 14.722", "N 1.774 1.024 16.923", "In 0.000 0.000 17.669", "N 0.000 0.000 19.870", "In 1.774 1.024 20.618", "N 1.774 1.024 22.825", "In 3.548 2.048 23.578", "N 3.548 2.048 25.785", "In 0.000 0.000 26.535", "N 0.000 0.000 28.737", "In 3.548 2.048 29.482", "N 3.548 2.048 31.684", "In 0.000 0.000 32.429", "N 0.000 0.000 34.631", "In 3.548 2.048 35.376", "N 3.548 2.048 37.578", "In 0.000 0.000 38.323", "N 0.000 0.000 40.525", "In 3.548 2.048 41.270", "N 3.548 2.048 43.472", "In 0.000 0.000 44.217", "N 0.000 0.000 46.419"]}, "run_times": ["r²SCAN relaxation of the perfect crystal, in the DFT code (4 atoms): 14 s on 8 vCPUs (AMD EPYC).", "r²SCAN relaxation of a fault, with single points of it and of the perfect crystal, in the DFT code (32 atoms): 655 s on 16 vCPUs (Intel Xeon).", "HSE06 single points on r²SCAN's structures, in the DFT code (32 atoms): 1,917 s on 16 vCPUs (Intel Xeon).", "PBEsol search for the perfect crystal's volume, in the DFT code (4 atoms): 5 s on 8 vCPUs (AMD EPYC).", "PBEsol single points on r²SCAN's structures, in the DFT code (32 atoms): 246 s on 16 vCPUs (Intel Xeon).", "LDA search for the perfect crystal's volume, in the DFT code (4 atoms): 6 s on 8 vCPUs (AMD EPYC).", "LDA single points on r²SCAN's structures, in the DFT code (32 atoms): 166 s on 16 vCPUs (Intel Xeon).", "TASK single points on r²SCAN's structures, in the DFT code (32 atoms): 381 s on 16 vCPUs (Intel Xeon)."]}